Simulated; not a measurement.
{"formula": "Ti2NiGa", "space_group": "P4/mmm", "property": "magnetic ordering temperature, exchange couplings and magnons", "method": {"name": "r²SCAN linear response, with a classical Monte Carlo", "program": "The DFT code and UppASD 6.0.2"}, "notes": ["The spins are turned slightly, with all the electrons free to relax, and the energy is mapped on E = −Σ J e·e over pairs of unit vectors, so a positive J favours parallel spins.", "The model leaves out anisotropy, which can hold a collinear order against a small gain.", "The Curie–Weiss temperature is much rougher than an ordering temperature, and can have the wrong sign where couplings compete.", "A coupling's neighbours are the number of such pairs that an atom of its first site has, on average.", "The remaining notes are on the crystal's structure and ground state.", "r²SCAN can give a metal moments that are too large, or that the real one lacks, and can choose the wrong order."], "caution": "Some of these results are doubtful; see the notes after them.", "structure": {"cell": {"a": 2.756, "c": 7.598}, "sites": [["Ti", "2g", 0, 0, 0.2297], ["Ni", "1c", 0.5, 0.5, 0], ["Ga", "1d", 0.5, 0.5, 0.5]], "relaxed_in": "r²SCAN", "starting_structure": "a calculated one from the Alexandria database"}, "values": {"curie_temperature_K": null, "mean_field_temperature_K": null, "curie_weiss_temperature_K": 191, "model_keeps_the_order": false, "magnon_bandwidth_meV": null, "mean_spins_with_what_they_induce_μB": {"Ti": 0.74, "Ni": 0.23}, "chief_couplings": [{"pair": "Ti–Ni", "distance_Å": 2.62, "neighbours": 4, "spins": "half opposed", "J_meV": 2.1}, {"pair": "Ti–Ti", "distance_Å": 2.76, "neighbours": 4, "spins": "parallel", "J_meV": 22.8}, {"pair": "Ti–Ti", "distance_Å": 3.49, "neighbours": 1, "spins": "opposed", "J_meV": 1.3}, {"pair": "Ti–Ti", "distance_Å": 3.9, "neighbours": 2, "spins": "parallel", "J_meV": -9.4}, {"pair": "Ti–Ti", "distance_Å": 3.9, "neighbours": 2, "spins": "parallel", "J_meV": -6.2}, {"pair": "Ti–Ti", "distance_Å": 4.11, "neighbours": 1, "spins": "opposed", "J_meV": -2.4}, {"pair": "Ti–Ti", "distance_Å": 4.45, "neighbours": 4, "spins": "opposed", "J_meV": -1.3}, {"pair": "Ti–Ti", "distance_Å": 5.51, "neighbours": 4, "spins": "parallel", "J_meV": 1.9}, {"pair": "Ti–Ti", "distance_Å": 5.66, "neighbours": 4, "spins": "opposed", "J_meV": -1.9}, {"pair": "Ni–Ni", "distance_Å": 2.76, "neighbours": 4, "spins": "parallel", "J_meV": 2.4}, {"pair": "Ni–Ni", "distance_Å": 3.9, "neighbours": 4, "spins": "parallel", "J_meV": -1.0}]}, "ground_state": {"method": "r²SCAN", "program": "dft", "energy_above_hull_meV_per_atom": 78, "magnetic_order": "ferrimagnetic", "kind_of_order_is_decided_in_this_method": false}, "notes_on_the_results": {"notes": ["In this calculation it is a metal.", "All of one atom's couplings add up to: Ti +83.9, Ni +15.0 meV. In such a sum each counts as positive where it favours this order. The model fades them out between 12 and 24 Å, and each sum is of the faded ones, though the chief couplings are given whole. In the model, parallel spins lie 6.6 meV per spin above this order, with the structure held.", "Cooled in UppASD, the model ends in a spiral or canted state, 0.95 meV per spin below this order. That gain is 3.0% of the cooled state's energy. In that state the Ti–Ni pairs at 2.62 Å that are opposed in this order have a mean cosine of +0.39, and the Ti–Ni pairs at 2.62 Å that are parallel in this order have a mean cosine of +0.38.", "In a classical Monte Carlo (UppASD) the cooled state orders at 214 K, against 323 K in mean field. Since that state isn't the collinear order that was calculated, neither of its temperatures is given as a value. Moments this small change their size as they turn, which the model leaves out, so the temperatures may be wrong by a factor of two or more. In a ferrimagnet the Curie–Weiss temperature describes only the susceptibility far above the transition, and says little about the transition itself.", "The response is on a k-mesh of 1,600 points, with a smearing of 0.1 eV.", "A metal's distant couplings converge slowly. In our test on 142 metals of up to 16 atoms, by the force theorem, a k-mesh 1.5 times as fine, with the couplings faded out by 36 Å, changed the mean-field temperature by a median 1%. It changed those stiffnesses and magnon speeds that we would give as values by a median 3%, and one in ten by over 14%, and it reversed the order's stability against small turns in 9 of the metals.", "The remaining notes are on the crystal's structure and ground state.", "The magnetic order is undecided, since most of the net moment is that of Ni spins, alone or in chains or layers, on which the other spins' couplings largely cancel, and no order was obtained that differs only in that these alternate."]}, "run_times": {"this_property": ["r²SCAN single point (4 atoms, 256 k-points, spin-polarised, light settings): 5 s on 4 vCPUs (AMD EPYC).", "r²SCAN single point with exchange couplings (4 atoms, 1,600 k-points, spin-polarised): 8.5 min on 8 vCPUs (Intel Xeon).", "UppASD, classical Heisenberg Monte Carlo temperature scan with the model's ground state (3 spins and 4,543 couplings per cell, supercells of some thousands of spins): 10 min on 4 vCPUs (AMD EPYC).", "Together these used 1.8 vCPU-hours."]}}